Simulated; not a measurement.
{"formula": "Ca3ZrRh4", "space_group": "P4/mmm", "property": "relaxed structure and formation energy", "method": {"name": "r²SCAN", "program": "dft", "known_error": "On alloys and other crystals with few anions or none in our tests, it missed measured formation enthalpies by 0.05 eV per atom and volumes by 1.5% on average. Its competing phases and elements may have used any of our builds. Put on one zero, their energies agreed within 0.13 meV per atom in nine of ten, but about one magnetic run in fifty ended in another state."}, "notes": ["A learned potential took the relaxation's first steps, and DFT finished it. No distortion of lower symmetry was looked for, except any that an order of spins or orbitals brings, so the crystal may be unstable against one.", "The hull is built from a list of measured and predicted phases of these elements, in the same method. Most of those were relaxed by a learned potential and then loosely by DFT, which in a few left the potential's cell as it was.", "In our tests the cohesive energies of 22 transition metals missed by 0.4 eV per atom on average, and a compound carries its elements' errors in proportion.", "The states at the Fermi level are averaged over about 0.1 eV.", "A label such as Ca1 counts that element's sites, in the structure's order.", "The formation energy is relative to fcc Ca, ω-Zr (lower in r²SCAN than its usual form) and fcc Rh.", "Our list of phases has no other structure of this formula, so none was compared."], "values": {"formation_energy_eV_per_atom": -0.502, "energy_above_hull_meV_per_atom": 59, "cohesive_energy_eV_per_atom": 4.71, "band_gap_eV": 0.0, "states_at_fermi_level_per_eV_per_atom": 0.38, "unenhanced_sommerfeld_coefficient_mJ_per_K2_per_mol_of_atoms": 0.91, "density_g_per_cm3": 6.77, "volume_Å3_per_atom": 19.11, "magnetic_order": "none", "dimensions_of_bonding": 3, "is_polar": false, "nearest_neighbours_Å": {"Zr–Rh": 2.78, "Ca–Rh": 2.9}, "neighbours": {"Ca1": "8 Rh at 2.93 Å and 4 Ca at 3.32 Å", "Ca2": "8 Rh (4 at 2.90 and 4 at 3.08 Å) and 4 Ca at 3.32 Å", "Zr": "8 Rh at 2.78 Å and 4 Zr at 3.32 Å", "Rh1": "8 Ca (4 at 2.90 and 4 at 2.93 Å) and 4 Rh at 3.32 Å", "Rh2": "4 Zr at 2.78 Å, 5 Rh (1 at 2.95 and 4 at 3.32 Å) and 4 Ca at 3.08 Å"}, "shortest_distances_of_other_pairs_Å": {"Ca–Zr": 3.46}, "lowest_mixture_of_other_formulas": [{"formula": "CaZrRh2", "space_group": "P4/mmm", "share_of_atoms": 0.5, "formation_energy_eV_per_atom": -0.724, "structure_is_from": "Alexandria"}, {"formula": "CaRh2", "space_group": "P6_3/mmc", "share_of_atoms": 0.281, "formation_energy_eV_per_atom": -0.448, "structure_is_by_analogy": true}, {"formula": "Ca5Rh2", "space_group": "C2/c", "share_of_atoms": 0.219, "formation_energy_eV_per_atom": -0.333, "structure_is_from": "Alexandria"}], "energy_above_that_mixture_meV_per_atom": 59}, "structure": {"cell": {"a": 3.323, "c": 13.844}, "sites": [["Ca", "1a", 0, 0, 0], ["Ca", "2g", 0, 0, 0.2499], ["Zr", "1b", 0, 0, 0.5], ["Rh", "2h", 0.5, 0.5, 0.1266], ["Rh", "2h", 0.5, 0.5, 0.3933]], "relaxed_in": "r²SCAN", "before_relaxation": {"source": "a calculated one from the Alexandria database", "space_group": "P4/mmm", "cell": {"a": 3.366, "c": 13.783}, "sites": [["Ca", "1a", 0, 0, 0], ["Ca", "2g", 0, 0, 0.2489], ["Zr", "1b", 0, 0, 0.5], ["Rh", "2h", 0.5, 0.5, 0.1271], ["Rh", "2h", 0.5, 0.5, 0.3924]]}}, "notes_on_the_results": {"notes": ["No lower state came from starting with parallel spins."]}, "run_times": {"relaxation_and_ground_state": ["The learned potential PET-MAD, first guess at the structure, which DFT may not use (8 atoms): 12 s on 4 vCPUs (Intel Xeon).", "r²SCAN single point, 5 runs (8 atoms): from 8 s (256 k-points, light settings) to 15 s (256 k-points, spin-polarised, light settings) on 4 vCPUs, summing to 64 s.", "r²SCAN relaxation (8 atoms, 256 k-points, 5 steps): 19 s on 4 vCPUs (Intel Xeon).", "r²SCAN relaxation (8 atoms, 576 k-points, 5 steps): 13 s on 16 vCPUs (AMD EPYC).", "r²SCAN single point with band energies (8 atoms, 288 k-points, bands at 162 k-points): 8 s on 16 vCPUs (AMD EPYC).", "Together these used 12 vCPU-minutes."]}}